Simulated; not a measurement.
{"formula": "Zr3Co2Au3", "space_group": "P-62m", "property": "plasma frequency and Fermi velocity", "method": {"name": "r²SCAN", "program": "The DFT code and BoltzTraP2 26.3.1", "known_error": "In our tests on 28 metals, its plasma frequencies missed the measured ones by 13% in the median and were mostly too high, most of all in the magnets Fe and FeSn, at 1.7 and 2.6 times the measured."}, "notes": ["BoltzTraP2 interpolated the bands from 1281 irreducible k-points. The sums over the Fermi surface are at 300 K, without spin–orbit coupling. The plasma frequency is Drude's, unscreened. All electrons are taken to have one mean free path λ, which isn't calculated. Correlations that make electrons heavier are left out.", "These are the figures of the magnetic order that is given, and can change much with that order.", "The remaining notes are on the crystal's structure and ground state.", "r²SCAN puts the magnetic metals Cr, Fe and Co too low in energy beside many of their compounds, so one that has been made can seem unstable, most of all where that element is among its competing phases.", "r²SCAN can give a metal moments that are too large, or that the real one lacks, and can choose the wrong order."], "values": {"plasma_frequency_eV": 2.98, "rms_fermi_velocity_1e5_m_per_s": 3.26, "resistivity_times_mean_free_path_1e-16_ohm_m2": 19.0, "lowest_plasma_frequency_eV": 2.71, "highest_plasma_frequency_eV": 3.46, "resistivity_times_mean_free_path_along_best_axis_1e-16_ohm_m2": 16.3, "resistivity_times_mean_free_path_along_worst_axis_1e-16_ohm_m2": 20.6}, "structure": {"cell": {"a": 7.027, "c": 3.236}, "sites": [["Zr", "3f", 0.4175, 0, 0], ["Co", "2d", "1/3", "2/3", 0.5], ["Au", "3g", 0.7656, 0, 0.5]], "relaxed_in": "r²SCAN", "starting_structure": "a guess, made by putting other elements into a known structure and scaling its cell"}, "ground_state": {"method": "r²SCAN", "program": "dft", "energy_above_hull_meV_per_atom": 22, "magnetic_order": "antiferromagnetic"}, "notes_on_the_results": {"notes": ["The plasma frequency is 2.71 eV in the ab plane and 3.46 along c, with a root mean square of 2.98. On their own k-mesh, these sums have 0.56 states per eV and atom at the Fermi level.", "The resistivity times λ is 20.6 × 10⁻¹⁶ Ω m² in the ab plane and 16.3 along c, with a harmonic mean of 19.0."]}, "run_times": {"this_property": ["r²SCAN single point with band energies, 8 runs (8 atoms, 735 k-points, spin-polarised): from 16 s (bands at 198 k-points) to 50 s (bands at 320 k-points) on 16 vCPUs (AMD EPYC), summing to 4.7 min.", "BoltzTraP2, band interpolation and Boltzmann transport, 4 runs (8 atoms, 12 bands): from 5 s (72 irreducible k-points) to 13 s (1,281 irreducible k-points) on 4 vCPUs (AMD EPYC), summing to 30 s.", "Together these used 77 vCPU-minutes."]}}